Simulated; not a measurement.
{"material": "amorphous SiO₂/largely crystalline HfO₂ with an oxide layer of Tm", "family": "dipole layers between amorphous silica and largely crystalline hafnia", "design": {"dopant": "Tm", "codopant": null, "share": 50}, "added_cations_1e14_per_cm2": {"Tm": 7.26}, "method": "Learned potentials made this structure. NEP89 quenched the two films, and PET-MAD relaxed them, and then, with every mass set to 25 u, melted the middle of the stack at 5000 K, held it at 3200 K for 4.5 ps, cooled it to 1400 K in 9 ps and then to 100 K, and relaxed it. r²SCAN in our DFT code at 500 eV (PAW, Γ point, dipole correction) then relaxed it for up to 12 steps, towards 0.12 eV/Å. Atoms tagged 0 stayed where the potentials put them, and those tagged 2 moved as one body. The undoped stacks' and crystalline oxides' values were calculated beforehand in our DFT code, with the same PAW files. A threshold shift is the vacuum step of a blank, which is the same stack with a layer of HfO₂, less this stack's. The learned potential is poor for open 4f shells, so it melted Lu in place of Tm, and only the DFT relaxation tells the two apart. There Tm is trivalent, with its 4f electrons held in the core, so their levels are left out of the gap.", "check_against_measurements": "This method missed its check: for six elements, differences between mean shifts were 0.32 V off, where 0.25 was allowed and predicting no change gives 0.44. That supports a large change's direction, and not its size. The other quantities are unchecked. No measured shift was compared for Tm.", "limits": "There is no silicon channel, gate metal or fixed charge, and the layer was put at the interface by hand. The potentials have no explicit long-range electrostatics. PET-MAD's energies favour large dipoles more than r²SCAN's do, so it probably exaggerates differences between layers. The slab's free faces can set its gap. The melt's height is fixed by an assumed volume for each oxide, which the added thickness mostly repeats.", "note": "This is one small glass. Its step scatters from glass to glass by 0.6 to 1.2 V, depending on the layer, so only the mean of many is a prediction. A state's shares are as our DFT code divides it among the atoms, and another division would give other shares.", "caution": "Some of these results are doubtful; see the notes after them.", "zero_of_the_shifts": "The blank only adds HfO₂ to HfO₂, which should shift nothing, yet its vacuum step lies 0.26 ± 0.05 V from that of the stack with no layer, for an unknown cause. So the zero of these shifts is unsure by about that much, and those from the blank were mostly more negative than the measured ones.", "threshold_shift_of_all_cells_V": {"mean": -0.266, "standard_error": 0.083, "cells": 126, "mean_from_the_stack_with_no_layer": -0.01}, "r2SCAN": {"vacuum_step_hafnia_less_silica_eV": -1.188, "slab_gap_eV": 4.2, "highest_filled_state_shares": {"Si": 0.01, "O": 0.94, "Hf": 0.01, "Tm": 0.04}, "lowest_empty_state_shares": {"Si": 0.0, "O": 0.4, "Hf": 0.6, "Tm": 0.0}, "threshold_shift_V": -0.079, "largest_force_left_eV_per_angstrom": 0.087, "dopants": {"Tm": {"effective_coordination_number": 5.17, "oxygen_bond_angstrom": 2.2, "share_of_its_oxygens_on_Si": 0.62, "share_of_its_oxygens_on_Hf": 0.47}}, "Si_O_Si_bridges": 39, "oxygens_on_one_Si": 18, "O_O_bonds": 0}, "structure_from_the_learned_potentials": {"cell_angstrom": [10.5, 10.5, 29.0], "elements": "Si O Si O O O O O O Si O O Si O O O Si O O O Si O O O Si O O O O O Si O Si Si Si Si Si Si O O O O O Si Si O O O Si O O Si O Si Si O O Si O Si O O O O Si O O O O O Si O O O O Hf O O O O Hf O O Hf O Hf Hf O O O O O Hf O Hf O Hf O Hf Hf Hf O Hf O Hf O Hf O Hf O O Hf O O Hf O Hf O O O O O O Hf Hf Hf Hf O O O O Hf O O O O O O O O O Hf O O O Tm O O Tm Tm O Tm O O O O Tm Tm O Tm O Tm O O", "tags": "11010110011110111000000011111010111100011100100100101001100110111001000112222112122212121111211211121212221122211211221112111221122222221111221211111111111111111111", "positions_angstrom": [[8.808, 1.808, 11.506], [9.294, 6.688, 18.256], [9.562, 9.841, 6.447], [7.891, 4.734, 15.142], [8.583, 8.67, 5.839], [10.081, 2.801, 11.717], [1.47, 1.088, 11.948], [3.155, 3.699, 8.002], [9.185, 4.072, 5.742], [2.304, 5.303, 11.215], [1.178, 9.925, 9.679], [9.5, 0.24, 11.641], [7.77, 7.713, 9.667], [2.905, 9.26, 7.735], [3.759, 8.844, 10.265], [6.358, 3.632, 10.095], [2.518, 8.952, 9.285], [1.441, 1.63, 7.438], [7.373, 2.01, 5.922], [2.531, 6.176, 7.452], [7.741, 3.559, 6.373], [5.068, 5.57, 7.732], [2.299, 7.861, 5.512], [6.284, 1.317, 8.193], [0.444, 10.38, 12.41], [1.313, 2.771, 9.726], [6.932, 8.544, 10.825], [1.005, 1.27, 16.632], [4.417, 8.768, 13.692], [8.574, 0.166, 7.464], [8.003, 7.513, 14.581], [7.752, 3.458, 8.029], [2.616, 1.153, 16.289], [7.059, 2.522, 9.118], [6.773, 5.062, 10.852], [3.436, 8.722, 14.952], [7.122, 0.737, 6.937], [2.515, 6.272, 5.834], [0.587, 4.054, 7.458], [3.229, 1.093, 17.815], [2.803, 10.164, 15.574], [3.854, 4.92, 16.103], [2.121, 0.061, 5.534], [1.067, 1.28, 5.869], [7.037, 4.982, 13.732], [4.037, 5.784, 5.358], [10.129, 0.573, 5.534], [1.524, 7.612, 9.547], [3.575, 5.255, 8.286], [0.416, 9.106, 6.959], [5.502, 5.88, 11.296], [7.108, 8.424, 6.538], [7.578, 1.531, 12.492], [5.492, 5.781, 6.171], [1.964, 9.177, 6.409], [7.703, 6.095, 9.951], [7.694, 7.234, 16.181], [1.657, 3.068, 8.174], [7.347, 8.009, 8.097], [1.172, 2.587, 11.321], [9.34, 8.229, 9.845], [6.373, 9.893, 6.379], [0.575, 8.784, 11.857], [3.206, 5.383, 9.859], [0.367, 8.566, 10.181], [0.985, 2.749, 5.16], [1.237, 5.369, 5.286], [8.232, 1.823, 9.992], [6.233, 7.219, 5.905], [6.572, 4.59, 5.845], [0.334, 4.105, 5.857], [5.562, 4.457, 14.135], [6.857, 6.656, 13.776], [2.328, 8.187, 22.02], [0.565, 3.253, 23.835], [4.077, 7.073, 22.306], [5.822, 5.666, 21.821], [0.704, 1.543, 19.834], [4.043, 1.614, 20.156], [7.581, 0.446, 23.772], [5.856, 0.11, 19.677], [4.072, 3.257, 23.833], [0.571, 0.444, 23.778], [4.07, 1.822, 22.308], [7.609, 1.579, 20.206], [0.576, 7.07, 22.313], [9.166, 5.391, 19.778], [7.568, 3.256, 23.831], [7.508, 6.81, 20.133], [7.586, 4.602, 12.25], [2.313, 6.567, 18.326], [2.322, 3.556, 18.341], [9.319, 4.406, 23.408], [9.187, 1.694, 18.142], [5.789, 5.511, 19.73], [2.315, 0.41, 21.823], [9.425, 0.212, 19.596], [1.711, 5.216, 14.323], [7.514, 2.802, 18.602], [2.318, 4.405, 23.408], [2.314, 0.156, 19.643], [5.82, 2.937, 22.013], [0.555, 7.969, 18.624], [4.069, 5.697, 23.774], [0.566, 1.819, 22.306], [4.083, 8.505, 23.835], [9.442, 5.753, 16.363], [2.188, 9.15, 18.11], [5.822, 4.407, 23.402], [7.576, 8.506, 23.833], [5.827, 8.19, 22.011], [4.07, 8.104, 18.44], [0.528, 6.69, 20.216], [9.32, 5.666, 21.827], [2.213, 5.17, 19.748], [0.34, 4.221, 19.666], [9.33, 9.658, 23.404], [9.33, 8.187, 22.019], [4.166, 6.874, 20.153], [3.239, 2.263, 15.356], [7.676, 9.636, 19.771], [0.581, 8.502, 23.84], [0.581, 9.499, 20.037], [4.209, 2.816, 18.518], [0.335, 3.001, 17.968], [7.572, 1.822, 22.302], [5.829, 9.655, 23.403], [5.707, 6.696, 18.08], [5.92, 1.573, 18.244], [5.824, 0.413, 21.821], [7.568, 5.698, 23.78], [7.576, 7.073, 22.307], [4.073, 0.446, 23.776], [2.318, 2.934, 22.023], [9.325, 0.412, 21.816], [2.313, 5.661, 21.825], [0.359, 7.429, 16.555], [5.711, 9.269, 18.124], [4.025, 9.557, 19.93], [4.117, 4.312, 19.922], [0.57, 5.694, 23.785], [2.328, 9.655, 23.408], [7.479, 4.243, 20.034], [9.319, 2.94, 22.015], [1.979, 8.032, 14.614], [4.614, 7.678, 11.789], [8.881, 4.222, 17.852], [0.246, 10.276, 13.974], [7.546, 8.129, 18.267], [3.428, 3.99, 14.207], [0.53, 4.59, 16.64], [7.554, 9.932, 12.358], [0.756, 5.688, 11.317], [9.472, 6.788, 14.381], [3.942, 7.827, 16.25], [3.015, 6.319, 12.279], [5.802, 5.503, 16.246], [0.862, 6.736, 13.163], [9.639, 9.39, 17.91], [2.18, 6.198, 16.134], [5.884, 4.086, 17.96], [0.574, 9.571, 15.889], [2.298, 3.682, 11.891], [7.984, 9.033, 14.125]]}, "structure_after_r2SCAN": {"cell_angstrom": [10.5, 10.5, 29.0], "elements": "Si O Si O O O O O O Si O O Si O O O Si O O O Si O O O Si O O O O O Si O Si Si Si Si Si Si O O O O O Si Si O O O Si O O Si O Si Si O O Si O Si O O O O Si O O O O O Si O O O O Hf O O O O Hf O O Hf O Hf Hf O O O O O Hf O Hf O Hf O Hf Hf Hf O Hf O Hf O Hf O Hf O O Hf O O Hf O Hf O O O O O O Hf Hf Hf Hf O O O O Hf O O O O O O O O O Hf O O O Tm O O Tm Tm O Tm O O O O Tm Tm O Tm O Tm O O", "tags": "11010110011110111000000011111010111100011100100100101001100110111001000112222112122212121111211211121212221122211211221112111221122222221111221211111111111111111111", "positions_angstrom": [[8.75, 1.892, 11.524], [9.218, 6.768, 18.031], [9.562, 9.841, 6.447], [7.834, 4.796, 14.956], [8.583, 8.67, 5.839], [10.04, 2.864, 11.703], [1.389, 1.114, 11.902], [3.155, 3.699, 8.002], [9.185, 4.072, 5.742], [2.289, 5.318, 11.174], [1.134, 9.994, 9.61], [9.379, 0.305, 11.605], [7.756, 7.717, 9.651], [2.905, 9.26, 7.735], [3.715, 8.952, 10.28], [6.252, 3.647, 10.002], [2.487, 9.02, 9.28], [1.441, 1.63, 7.438], [7.373, 2.01, 5.922], [2.531, 6.176, 7.452], [7.741, 3.559, 6.373], [5.068, 5.57, 7.732], [2.299, 7.861, 5.512], [6.284, 1.317, 8.193], [0.321, 10.438, 12.35], [1.276, 2.79, 9.711], [6.887, 8.533, 10.791], [0.968, 1.384, 16.423], [4.439, 8.911, 13.535], [8.574, 0.166, 7.464], [7.903, 7.568, 14.368], [7.752, 3.458, 8.029], [2.574, 1.25, 16.089], [7.015, 2.535, 9.094], [6.736, 5.07, 10.721], [3.406, 8.846, 14.759], [7.122, 0.737, 6.937], [2.515, 6.272, 5.834], [0.587, 4.054, 7.458], [3.175, 1.147, 17.61], [2.76, 10.284, 15.343], [3.799, 5.056, 15.862], [2.121, 0.061, 5.534], [1.067, 1.28, 5.869], [6.98, 5.004, 13.552], [4.037, 5.784, 5.358], [10.129, 0.573, 5.534], [1.508, 7.676, 9.539], [3.575, 5.255, 8.286], [0.416, 9.106, 6.959], [5.465, 5.884, 11.138], [7.108, 8.424, 6.538], [7.538, 1.673, 12.535], [5.492, 5.781, 6.171], [1.964, 9.177, 6.409], [7.711, 6.094, 9.872], [7.595, 7.298, 15.962], [1.657, 3.068, 8.174], [7.347, 8.009, 8.097], [1.119, 2.621, 11.298], [9.314, 8.254, 9.804], [6.373, 9.893, 6.379], [0.498, 8.865, 11.786], [3.201, 5.405, 9.84], [0.33, 8.639, 10.115], [0.985, 2.749, 5.16], [1.237, 5.369, 5.286], [8.152, 1.859, 10.019], [6.233, 7.219, 5.905], [6.572, 4.59, 5.845], [0.334, 4.105, 5.857], [5.511, 4.472, 13.934], [6.765, 6.689, 13.566], [2.246, 8.264, 21.774], [0.483, 3.331, 23.589], [3.994, 7.15, 22.06], [5.74, 5.744, 21.575], [0.628, 1.617, 19.592], [3.975, 1.699, 19.915], [7.499, 0.524, 23.526], [5.76, 0.208, 19.431], [3.99, 3.335, 23.587], [0.489, 0.522, 23.531], [3.988, 1.9, 22.062], [7.525, 1.665, 19.96], [0.494, 7.148, 22.067], [9.074, 5.455, 19.542], [7.486, 3.333, 23.585], [7.429, 6.887, 19.893], [7.566, 4.606, 12.094], [2.23, 6.653, 18.128], [2.241, 3.624, 18.117], [9.237, 4.483, 23.162], [9.109, 1.776, 17.91], [5.706, 5.591, 19.495], [2.233, 0.487, 21.577], [9.334, 0.294, 19.359], [1.575, 5.292, 14.187], [7.433, 2.884, 18.356], [2.236, 4.482, 23.162], [2.225, 0.235, 19.403], [5.738, 3.015, 21.767], [0.47, 8.032, 18.419], [3.987, 5.774, 23.528], [0.484, 1.897, 22.06], [4.001, 8.583, 23.589], [9.383, 5.822, 16.151], [2.076, 9.237, 17.845], [5.74, 4.484, 23.156], [7.494, 8.583, 23.586], [5.745, 8.267, 21.765], [3.994, 8.195, 18.219], [0.439, 6.749, 19.986], [9.238, 5.743, 21.581], [2.122, 5.225, 19.52], [0.249, 4.286, 19.438], [9.248, 9.736, 23.158], [9.248, 8.265, 21.773], [4.098, 6.957, 19.918], [3.241, 2.387, 15.224], [7.59, 9.732, 19.533], [0.499, 8.58, 23.594], [0.493, 9.564, 19.809], [4.13, 2.906, 18.274], [0.26, 3.078, 17.733], [7.49, 1.899, 22.056], [5.747, 9.732, 23.157], [5.633, 6.793, 17.856], [5.841, 1.658, 17.998], [5.742, 0.49, 21.575], [7.486, 5.776, 23.534], [7.494, 7.15, 22.061], [3.991, 0.524, 23.53], [2.236, 3.011, 21.777], [9.243, 0.49, 21.57], [2.231, 5.739, 21.579], [0.279, 7.507, 16.331], [5.624, 9.365, 17.9], [3.925, 9.637, 19.694], [4.034, 4.392, 19.681], [0.488, 5.772, 23.539], [2.246, 9.733, 23.162], [7.392, 4.312, 19.802], [9.237, 3.018, 21.768], [1.968, 8.128, 14.407], [4.629, 7.682, 11.707], [8.788, 4.312, 17.615], [0.113, 10.355, 13.904], [7.466, 8.213, 18.041], [3.354, 4.099, 14.003], [0.475, 4.703, 16.478], [7.303, 10.082, 12.287], [0.749, 5.71, 11.221], [9.373, 6.87, 14.163], [3.894, 7.942, 16.049], [3.024, 6.306, 12.246], [5.761, 5.581, 16.039], [0.786, 6.825, 13.024], [9.556, 9.472, 17.687], [2.128, 6.315, 15.941], [5.802, 4.177, 17.733], [0.523, 9.656, 15.785], [2.272, 3.7, 11.847], [7.862, 9.098, 13.952]]}, "notes_on_the_results": {"known_limit": "Where our DFT code holds a lanthanide's 4f shell in the core, it uses pslibrary's PAW files with an added f projector. That projector was set by agreement with VASP, so a repeat in VASP isn't wholly independent. "}, "run_times": ["melt and quench of 2 cells with the learned potential PET-MAD, 64 runs (164 atoms): 2,026 to 4,630 s each on 4 vCPUs (AMD EPYC, Intel Xeon).", "r²SCAN relaxation in our DFT code, 127 runs (164 atoms): 117 to 1,345 s each on 16 vCPUs (AMD EPYC, Intel Xeon).", "HSE06 single point in our DFT code, 4 runs (164 atoms): 503 to 930 s each on 16 vCPUs (AMD EPYC, Intel Xeon)."]}